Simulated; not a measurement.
{"formula": "Sc9Te2", "space_group": "Cmc2_1", "property": "vacancy", "of": {"defect": "Sc vacancy", "site": ["Sc", "4a", 0, 0.1825, 0.3692], "charge": 0}, "method": {"name": "r²SCAN supercell, relaxed in a fixed cell", "program": "dft", "known_error": "In 25 pure metals the vacancy's energy was 0.3 eV from the measured one on average and up to 1.1 eV off; no alloy or metallic compound was checked, and of magnetic compounds only two oxides, whose O vacancies were 0.3 and 0.9 eV too high."}, "notes": ["It is in a ferrimagnetic supercell of 88 atoms that repeats every 8.7 Å.", "An element's sites are numbered in the order in which the structure lists them.", "The values leave out spin–orbit coupling."], "caution": "Some of these results are doubtful; see the notes after them.", "values": {"formation_energy_with_its_atom_put_in_its_element_eV": 1.43, "the_same_with_no_atom_moved_eV": 1.78, "element_as": "hcp Sc (space group P6_3/mmc, ferromagnetic in r²SCAN, unlike the real metal; the moments lower that metal by about 40 meV per Sc atom)", "change_of_net_moment_muB": 1.2}, "structure": {"cell": {"a": 7.769, "b": 15.61, "c": 17.397}, "sites": [["Sc", "4a", 0, 0.0144, 0], ["Sc", "4a", 0, 0.068, 0.2078], ["Sc", "4a", 0, 0.1368, 0.768], ["Sc", "4a", 0, 0.1825, 0.3692], ["Sc", "4a", 0, 0.2251, 0.5907], ["Sc", "4a", 0, 0.2647, 0.0777], ["Sc", "4a", 0, 0.3254, 0.8626], ["Sc", "4a", 0, 0.3872, 0.3067], ["Sc", "4a", 0, 0.4234, 0.715], ["Sc", "4a", 0, 0.4755, 0.4862], ["Sc", "8b", 0.2176, 0.0117, 0.3446], ["Sc", "8b", 0.2179, 0.2384, 0.2321], ["Sc", "8b", 0.2191, 0.1744, 0.9248], ["Sc", "8b", 0.2189, 0.4259, 0.1514], ["Te", "8b", 0.2469, 0.3802, 0.59], ["Te", "8b", 0.2485, 0.3694, 0.9868]], "relaxed_in": "r²SCAN", "starting_structure": "a calculated one from the Materials Project"}, "ground_state": {"method": "r²SCAN", "program": "dft", "energy_above_hull_meV_per_atom": 1, "magnetic_order": "ferrimagnetic", "kind_of_order_is_decided_in_this_method": false}, "notes_on_the_results": {"notes": ["Of the sites that DFT relaxed, the cheapest is Sc4.", "Relaxing moves the nearest atoms: 2 Te by 0.06 Å inwards; 8 Sc by between 0.22 Å inwards and 0.20 Å outwards.", "A learned potential (PET-OMat) gave DFT its first guesses, and found no other low minimum by pushing the atoms around this vacancy. Also relaxed: Sc2, 0.02 eV higher (its largest move is Sc's 0.26 Å); Sc9, 0.12 eV higher (its largest move is Sc's 0.29 Å); Sc1, 0.12 eV higher (its largest move is Sc's 0.07 Å); Sc6, 0.12 eV higher; Sc7, 0.13 eV higher; Sc3 from its first guess, 0.35 eV higher; Sc8, 0.40 eV higher; Sc10, 0.42 eV higher; Sc14, 0.43 eV higher; Sc5, 0.44 eV higher; Sc3 from a pushed guess, 0.47 eV higher; Sc12 from its first guess, 0.47 eV higher; and 5 more. Part of that comparison is only on the relaxation's coarser k-points.", "The crystal lies above a mixture that has elemental Sc, so Sc's chemical potential in it may be above the element's, which would raise the energy by as much.", "The remaining notes are on the crystal's structure and ground state.", "DFT often gives a metal weak moments that the real one lacks, so this one's may not be real."]}, "run_times": {"this_property": ["The learned potential PET-OMat, relaxations of a supercell with a vacancy (87 atoms, 14 defect positions): 18 min on 16 vCPUs (AMD EPYC).", "r²SCAN relaxation in a fixed cell, 23 runs (12 k-points, spin-polarised): from 8.9 min (88 atoms, 4 steps) to 79 min (87 atoms, 16 steps) on 16 vCPUs, summing to 9.6 h.", "r²SCAN single point, 21 runs (spin-polarised): from 2.2 min (44 atoms, 24 k-points) to 29 min (87 atoms, 72 k-points) on 16 vCPUs, summing to 5.1 h.", "r²SCAN single point (87 atoms, 72 k-points, spin-polarised): 26 min on 32 vCPUs (Intel Xeon).", "Together these used 253 vCPU-hours.", "Its runs, timed or not, include those on the perfect crystal, but not any shared ones behind its element's energy."]}}